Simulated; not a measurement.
{"formula": "CuOF2", "space_group": "C2/m", "property": "electric field gradients and quadrupole couplings", "method": {"name": "r²SCAN+rVV10", "program": "dft", "known_error": "In our tests on 74 crystals, none a known magnet or with a U, 83 quadrupole couplings lay typically 10% from the measured ones, but small ones can be far off, and in four salts with nearly degenerate d orbitals Fe's Mössbauer splittings were mostly 1.6 to 3 times too large."}, "notes": ["The gradients are for atoms at rest. Vzz is the tensor's principal value of largest size. A coupling is the size of eQVzz/h, for the isotope's tabulated quadrupole moment Q (Stone, IAEA, INDC(NDS)-0833, 2021). A site's number counts its element's sites in the structure's order.", "The gradients are those of the magnetic state, whose order, uneven filling of the orbitals or slight distortion can give a site a gradient or an asymmetry that the structure's symmetry forbids. Where it makes a site's atoms differ, the largest is given. An NQR line leaves out the hyperfine field of that order, which would split it.", "The remaining notes are on the crystal's structure and ground state.", "Without a U, the gap in r²SCAN+rVV10 of a compound with moments on an open d shell can be several times too narrow.", "r²SCAN+rVV10 can choose the wrong magnetic order, or give one to a crystal that really has none."], "caution": "The crystal's structure or ground state is in some doubt; see the notes after the results.", "structure": {"cell": {"a": 6.237, "b": 2.897, "c": 11.504, "beta": 106.7}, "sites": [["Cu", "4i", 0.1973, 0, 0.3273], ["O", "4i", 0.0384, 0, 0.9576], ["F", "4i", 0.2127, 0, 0.7562], ["F", "4i", 0.3982, 0, 0.591]], "relaxed_in": "r²SCAN+rVV10", "starting_structure": "a calculated one from the Alexandria database"}, "values": {"sites": {"Cu": {"Vzz_1e21_V_per_m2": -18.1, "asymmetry": 0.18, "Vzz_axis": "at 89° to its shortest bond (to F)", "isotope": "63Cu", "quadrupole_coupling_size_MHz": 96.2, "highest_NQR_line_MHz": 48.4}, "O": {"Vzz_1e21_V_per_m2": 14.3, "asymmetry": 0.02, "isotope": "17O", "quadrupole_coupling_size_MHz": 8.82, "highest_NQR_line_MHz": 2.65}, "F1": {"Vzz_1e21_V_per_m2": -8.21, "asymmetry": 0.79}, "F2": {"Vzz_1e21_V_per_m2": -7.9, "asymmetry": 0.74}}}, "ground_state": {"method": "r²SCAN+rVV10", "program": "dft", "energy_above_hull_meV_per_atom": 63, "magnetic_order": "antiferromagnetic"}, "notes_on_the_results": {"notes": ["By Löwdin's projections, Cu's d orbitals hold 9.19 electrons, and dxy + dx²−y² − (dxz + dyz)/2 − dz² is −0.72, with z along the axis of Vzz. These counts move charge from anions to cations, so they compare only between sites with like neighbours, and to about 0.03 electron. A positive imbalance makes Vzz more positive, but uneven p orbitals, which aren't counted, often outweigh it.", "The remaining notes are on the crystal's structure and ground state.", "The crystal's relaxation moved far from the starting structure.", "In its magnetic order, a distortion strains the crystal by up to 0.3% and shifts atoms by up to 0.02 Å, which is averaged out in the structure that is given."]}, "run_times": {"this_property": ["r²SCAN+rVV10 single point with electric field gradients (16 atoms, 216 k-points, spin-polarised): 43 s on 16 vCPUs (AMD EPYC).", "r²SCAN+rVV10 single point (16 atoms, 216 k-points, spin-polarised): 54 s on 16 vCPUs (AMD EPYC).", "Together these used 26 vCPU-minutes."]}}